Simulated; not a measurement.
{"formula": "HfTe3", "space_group": "P2_1/m", "property": "dilute substitutional solute", "of": {"solute": "Mn"}, "method": {"name": "r²SCAN+rVV10 supercell, relaxed in a fixed cell and corrected for its strain", "program": "dft", "known_error": "In pure non-magnetic metals, plain r²SCAN missed 22 measured heats of solution by 0.13 eV on average and up to 0.5, 32 changes of volume by 0.6 Å³ and up to 3.8, with transition metals' the worst, and 18 bindings with a vacancy by 0.07 eV and up to 0.2, and all three heats at saturation were 0.3 to 0.7 eV too high; no compound was checked."}, "notes": ["One atom of Mn took the place of one of Hf or Te in a supercell of 48 atoms that repeats every 11.0 Å, and the atoms were relaxed in the fixed cell. Each of four unlike sites was calculated.", "An element's sites are numbered in the order in which the structure lists them.", "The values leave out spin–orbit coupling."], "values": {"replaces": "Hf", "heat_of_solution_from_its_element_eV": -0.15, "chemical_potential_of_the_replaced_atom_for_that_heat_from_its_element_eV": -2.89, "heat_of_solution_at_saturation_eV": 1.01, "change_of_volume_Å3_per_solute_atom": -1.5, "solute_moment_μB": 4.0}, "structure": {"cell": {"a": 5.891, "b": 3.918, "c": 10.19, "beta": 98.04}, "sites": [["Hf", "2e", 0.2103, 0.25, 0.3334], ["Te", "2e", 0.0718, 0.25, 0.8291], ["Te", "2e", 0.5927, 0.25, 0.8346], ["Te", "2e", 0.7367, 0.25, 0.4487]], "relaxed_in": "r²SCAN+rVV10", "starting_structure": "a calculated one from the Materials Project"}, "ground_state": {"method": "r²SCAN+rVV10", "program": "dft", "energy_above_hull_meV_per_atom": 13, "magnetic_order": "none"}, "notes_on_the_results": {"notes": ["Its heat of solution on Hf is −0.15 eV, counted from antiferromagnetic δ-Mn (space group Im-3m, lower in r²SCAN+rVV10 than its usual form), so dissolving it gives off heat. That is for the growth of the host that favours the solute most, with a chemical potential, counted from the element at 0 K, of −2.89 eV for Hf, in equilibrium with solid HfTe₅ from the Materials Project and solid HfTe₂ from the Materials Project. The heat would be 0.32 eV on Te1, 0.33 eV on Te2 and 2.27 eV on Te3, in the growth that favours each. At saturation the heat on Hf is 1.01 eV, with chemical potentials, counted from the elements at 0 K, of −1.16 eV for Mn and −2.89 eV for Hf, in equilibrium with solid HfTe₂ from the Materials Project and solid MnTe₂ from the Materials Project. The higher the heat at saturation, the less dissolves.", "With the Mn on Hf, relaxing moves the nearest atoms: 8 Te by between 0.15 Å inwards and 0.15 Å outwards. The Mn ends 0.34 Å off the site, and as nearest neighbours has 8 Te at 2.85 to 3.64 Å. By the cell's stress and the host's bulk modulus, each atom of Mn would shrink the crystal by 1.5 Å³, or 5% of a mean atom's volume. The Mn has a moment of 4.04 μB. A real solute's may fluctuate or be screened, which this calculation can't show, and its size and heat depend on it. The cell has a net moment of 3.04 μB, along the solute's.", "On Te1 the Mn would change the volume by +8.4 Å³, ends 1.89 Å off the site, has a moment of 3.82 μB, and has 4 Te at 2.58 to 2.70 Å and 2 Hf at 2.97 Å. On Te2 it would change the volume by +8.5 Å³, ends 1.95 Å off the site, has a moment of 3.82 μB, and has 4 Te at 2.58 to 2.71 Å and 2 Hf at 2.98 Å. On Te3 it would change the volume by +2.7 Å³, ends 0.99 Å off the site, has a moment of 4.60 μB, and has 4 Te at 2.99 Å and 2 Hf at 3.19 Å.", "No site between the atoms was calculated. Each cell was relaxed again after the Mn had been pushed 0.3 Å off its place, so that no symmetry could hold it. That gained no more than 0.02 eV. A lower form may still have been missed. Zero-point motion and the entropy of vibrations are left out."]}, "run_times": {"this_property": ["Choice of a supercell: 2 s on 16 vCPUs (AMD EPYC).", "r²SCAN+rVV10 single point (8 atoms, 720 k-points): 20 s on 16 vCPUs (AMD EPYC).", "r²SCAN+rVV10 single point, 10 runs: from 19 s (8 atoms, 720 k-points) to 8.7 min (48 atoms, 120 k-points, spin-polarised) on 16 vCPUs (AMD EPYC), summing to 37 min.", "r²SCAN+rVV10 relaxation in a fixed cell, 16 runs (48 atoms, 16 k-points): from 53 s (4 steps) to 6.5 min (spin-polarised, 13 steps) on 16 vCPUs (AMD EPYC), summing to 49 min.", "Together these used 23 vCPU-hours.", "Its runs, timed or not, include those on the perfect crystal, but not any shared ones behind its elements' energies and its competing phases."]}}